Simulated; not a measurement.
{"formula": "NiRu2IrAl4", "space_group": "R-3m", "property": "plasma frequency and Fermi velocity", "method": {"name": "r²SCAN", "program": "The DFT code and BoltzTraP2 26.3.1", "known_error": "In our tests on 28 metals, its plasma frequencies missed the measured ones by 13% in the median and were mostly too high, most of all in the magnets Fe and FeSn, at 1.7 and 2.6 times the measured."}, "notes": ["BoltzTraP2 interpolated the bands from 213 irreducible k-points. The sums over the Fermi surface are at 300 K, without spin–orbit coupling. The plasma frequency is Drude's, unscreened. All electrons are taken to have one mean free path λ, which isn't calculated. Correlations that make electrons heavier are left out."], "structure": {"cell": {"a": 4.179, "c": 20.446}, "sites": [["Ni", "3a", 0, 0, 0], ["Ru", "6c", 0, 0, 0.2523], ["Ir", "3b", 0, 0, 0.5], ["Al", "6c", 0, 0, 0.1241], ["Al", "6c", 0, 0, 0.3745]], "relaxed_in": "r²SCAN", "starting_structure": "a calculated one from the Alexandria database"}, "values": {"plasma_frequency_eV": 4.96, "rms_fermi_velocity_1e5_m_per_s": 8.51, "resistivity_times_mean_free_path_1e-16_ohm_m2": 17.5, "lowest_plasma_frequency_eV": 4.61, "highest_plasma_frequency_eV": 5.13, "resistivity_times_mean_free_path_along_best_axis_1e-16_ohm_m2": 16.4, "resistivity_times_mean_free_path_along_worst_axis_1e-16_ohm_m2": 20.3}, "ground_state": {"method": "r²SCAN", "program": "dft", "energy_above_hull_meV_per_atom": 7, "magnetic_order": "none"}, "notes_on_the_results": {"notes": ["The plasma frequency is 5.13 eV in the ab plane and 4.61 along c, with a root mean square of 4.96. On their own k-mesh, these sums have 0.17 states per eV and atom at the Fermi level.", "The resistivity times λ is 16.4 × 10⁻¹⁶ Ω m² in the ab plane and 20.3 along c, with a harmonic mean of 17.5."]}, "run_times": {"this_property": ["r²SCAN single point with band energies, 2 runs (8 atoms, 500 k-points): 14 s (bands at 98 k-points) and 17 s (bands at 213 k-points) on 4 vCPUs (AMD EPYC).", "r²SCAN single point with band energies (8 atoms, 500 k-points, bands at 320 k-points): 8 s on 16 vCPUs (AMD EPYC).", "BoltzTraP2, band interpolation and Boltzmann transport, 2 runs (8 atoms, 4 bands): 9 s (98 irreducible k-points) and 9 s (213 irreducible k-points) on 4 vCPUs (AMD EPYC).", "Together these used 5.4 vCPU-minutes."]}}